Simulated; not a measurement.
{"formula": "SrAlGeH", "space_group": "P3m1", "property": "lattice thermal conductivity", "of": {"temperature_K": 600}, "method": {"name": "the phonons' Boltzmann equation with three-phonon, four-phonon and isotope scattering, and wave-like tunnelling between branches, on forces from r²SCAN", "program": "The DFT code, and phono3py 4.13, with our own scripts for the force constants, the four-phonon rates and the isotopes' scattering", "known_error": "In our test of r²SCAN near 300 K on 44 crystals that are bonded in three dimensions, it lay typically 13% above single crystals' measured values and 50% above polycrystals', and one in ten was off by a factor of 2. None of those was a metal or a magnet, or held hydrogen. Our first tests had four-phonon rates from the quartic constants alone. With this record's method, on r²SCAN's or r²SCAN+rVV10's forces from the DFT code, 68 crystals' conductivities near 300 K lay a median of 12% above their measured values, and missed them by a factor of 1.3 on average. Most of those have no molecular ion."}, "notes": ["The crystal is taken as perfectly ordered, and any mixing of its elements on one kind of site, as in a solid solution, would usually lower the conductivity, and greatly if their masses differ widely.", "The conductivity is a mean over directions, for the perfect lattice as it is at 0 K, whether or not that survives to this temperature.", "The force constants were fitted to the forces in 150 randomly displaced supercells, with Born charges found by perturbation theory with r²SCAN.", "The strongest bonds set the cubic forces' share, which says little of a loosely held atom.", "The carriers' medians are weighted by the heat that each mode carries, and that of the free path needn't be the product of the other two. These medians follow whichever modes still carry the heat, so more scattering can raise them.", "Branches are counted from the lowest at each wavevector.", "The phonons' mesh has 3,757 wavevectors, and a listed mode's share of the heat is that of all its equivalent wavevectors together. The modes nearest Γ also stand for the longer waves that the mesh misses, so their shares, and those of the lowest frequencies, depend on the mesh. The four-phonon rates are sampled at random, so the lifetime and share of a mode that is scattered mostly that way can be far off.", "Tunnelling between branches is in the conductivity, and is left out of the shares of the heat and of the medians.", "The grains' walls are taken to scatter every phonon. The values by axis within one grain include tunnelling.", "Hydrogen's zero-point motion is large, and its effect on the force constants is left out. In our test, r²SCAN gave LiH 1.5 times its measured conductivity, and NaH 3 times a pressed pellet's.", "Wavevectors q are in the reciprocal axes of the conventional cell."], "values": {"conductivity_W_per_m_K": 3.7, "conductivity_by_axis_W_per_m_K": {"a": 4.2, "b": 4.2, "c": 2.9}, "isotopically_pure_conductivity_W_per_m_K": 3.8, "conductivity_in_100_nm_grains_W_per_m_K": 3.0, "conductivity_by_axis_within_one_100_nm_grain_W_per_m_K": {"a": 3.4, "b": 3.4, "c": 2.2}, "frequency_below_which_heat_is_carried_in_100_nm_grains_cm-1": {"50%": 79, "90%": 143}, "percent_of_heat_by_the_lowest_three_branches_in_100_nm_grains": 78, "lattice_thermal_diffusivity_mm2_per_s": 2.0, "isochoric_heat_capacity_MJ_per_m3_K": 1.9, "heat_carriers": {"median_free_path_nm": null, "median_speed_km_per_s": 2.5, "median_lifetime_ps": null, "percent_of_heat_capacity_that_carries_half_the_heat": null}, "frequency_below_which_heat_is_carried_cm-1": {"50%": 73, "90%": 137}, "percent_of_heat_by_frequency_cm-1": {"0 to 20": 3, "20 to 40": 15, "40 to 60": 16, "60 to 80": 24, "80 to 100": 19, "100 to 120": 7, "120 to 140": 7, "140 to 160": 5, "over 160": 4}, "percent_of_heat_by_branch": {"1": 25, "2": 30, "3": 27, "4": 4, "5": 6, "6": 6, "7 to 12": 2}, "modes_that_carry_the_most_heat": [{"branch": 3, "at": "q = (1/17, 0, 0)", "equivalent_wavevectors": 6, "frequency_cm-1": 32, "speed_km_per_s": 5.9, "lifetime_ps": null, "percent_of_heat": null}, {"branch": 3, "at": "q = (1/17, 0, 1/13)", "equivalent_wavevectors": 6, "frequency_cm-1": 36, "speed_km_per_s": 4.8, "lifetime_ps": null, "percent_of_heat": null}, {"branch": 2, "at": "q = (1/17, 0, 0)", "equivalent_wavevectors": 6, "frequency_cm-1": 19, "speed_km_per_s": 3.6, "lifetime_ps": null, "percent_of_heat": null}, {"branch": 3, "at": "q = (1/17, 1/17, 1/13)", "equivalent_wavevectors": 12, "frequency_cm-1": 58, "speed_km_per_s": 5.3, "lifetime_ps": null, "percent_of_heat": null}, {"branch": 2, "at": "q = (0, 1/17, 1/13)", "equivalent_wavevectors": 6, "frequency_cm-1": 21, "speed_km_per_s": 2.9, "lifetime_ps": null, "percent_of_heat": null}, {"branch": 3, "at": "q = (0, 0, 1/13)", "equivalent_wavevectors": 2, "frequency_cm-1": 22, "speed_km_per_s": 4.2, "lifetime_ps": null, "percent_of_heat": null}, {"branch": 3, "at": "q = (1/17, 1/17, 0)", "equivalent_wavevectors": 6, "frequency_cm-1": 53, "speed_km_per_s": 5.4, "lifetime_ps": null, "percent_of_heat": null}, {"branch": 3, "at": "q = (2/17, 1/17, 0)", "equivalent_wavevectors": 12, "frequency_cm-1": 78, "speed_km_per_s": 4.8, "lifetime_ps": null, "percent_of_heat": null}], "heat_capacity_weighted_anharmonic_linewidth_percent_of_frequency": 3.3, "that_linewidth_without_four_phonon_scattering_percent": 1.2, "cubic_forces_at_classical_thermal_displacements_percent_of_harmonic": 27, "four_phonon_percent_of_heat_carrying_phonons_scattering": 25, "tunnelling_percent_of_conductivity": 2}, "structure": {"cell": {"a": 4.24, "c": 4.99}, "sites": [["Sr", "1a", 0, 0, 0], ["Al", "1b", "1/3", "2/3", 0.4578], ["Ge", "1c", "2/3", "1/3", 0.5601], ["H", "1b", "1/3", "2/3", 0.1111]], "relaxed_in": "r²SCAN", "starting_structure": "a calculated one from the Materials Project"}, "ground_state": {"method": "r²SCAN", "program": "dft", "energy_above_hull_meV_per_atom": 0, "magnetic_order": "none"}, "notes_on_the_results": {"notes": ["The isotopes' scattering is by Tamura's formula, with each atom's density of modes from our own sum over 83,333 wavevectors, in place of phono3py's widths.", "The four-phonon rates are our own sum of the golden rule. Beside the quartic constants, their amplitude has the cubic ones in second order, which cancel much of the quartic term where stiff bonds swing. Here four-phonon scattering still gives much of the mean linewidth. Small errors in the fitted constants can spoil that cancellation, so the linewidth may be too high, and the conductivity too low.", "Resonances, which the three-phonon rates already count, are subtracted from the four-phonon ones, and a rate that then falls below zero is set to zero.", "In a piezoelectric crystal single modes' lifetimes are sensitive to the dynamical quadrupoles, which are left out. So the listed modes have no lifetimes or shares of the heat, and only the speed is given for the carriers.", "The conductivity would be 50% higher without four-phonon scattering, and 1% lower in the relaxation-time approximation. The rise without four-phonon scattering is more than those collisions' share suggests, partly since it rests on modes with little other scattering, which are sampled coarsely.", "Our own correction for the longest sound waves, which phono3py's mesh samples poorly, gives 5% of the conductivity.", "By the fitted force constants, the lowest optical mode at Γ is 120 cm⁻¹, moving the atoms mostly along c, with 55% of its kinetic energy on Ge and 45% on Sr; and the lowest mode of the waves that double the cell, at L, is 81 cm⁻¹, moving the atoms mostly along c, with 52% of its kinetic energy on Sr and 42% on Ge. A mode can be low because its atoms are heavy, so these shares needn't show which atom is held most loosely.", "A separate calculation of its harmonic spectrum, by frozen waves, found no imaginary mode at its own wavevectors.", "The remaining notes are on the crystal's structure and ground state.", "At its size, the gap in r²SCAN is typically 20 to 40% too narrow, by our tests, and can be under half the real one."]}, "run_times": {"this_property": ["Drawing of randomly displaced supercells: 1 s on 4 vCPUs (AMD EPYC).", "r²SCAN single point, 148 runs: from 7 s (16 atoms, 24 k-points) to 22 s (32 atoms, 12 k-points) on 4 vCPUs (AMD EPYC), summing to 32 min.", "r²SCAN single point, 6 runs (32 atoms): from 11 s (18 k-points) to 17 s (36 k-points) on 16 vCPUs (AMD EPYC), summing to 81 s.", "r²SCAN DFPT permittivity and Born charges with their ground state (4 atoms, 243 k-points, 10×10×10 k-mesh for the density and further k-points of its own for the field's response): 41 s on 4 vCPUs (AMD EPYC).", "phono3py and our own script, phonon Boltzmann transport with three-phonon scattering and randomly sampled four-phonon processes, after a fit of force constants to given forces (4 atoms, 3,757 three-phonon q-points): 13 min on 16 vCPUs (AMD EPYC).", "Together these used 6.0 vCPU-hours."]}}